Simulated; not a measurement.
{"formula": "InGeTaO6", "space_group": "P-31c", "property": "band gap", "method": {"name": "HSE06, without phonons or spin–orbit coupling, but for the values that name the coupling", "program": "dft"}, "notes": ["HSE06's band edges were sought on its k-mesh, at points where the ground state's bands lie at or near their edges, and where its own levels pointed to a narrower gap. So a place that symmetry doesn't fix is usually taken from those bands, and is only rough.", "The change that spin–orbit coupling makes to the gap is from HSE06 made self-consistent with it.", "Coordinates of k are in the reciprocal axes of the conventional cell."], "values": {"band_gap_eV": 4.76, "gap_type": "indirect", "valence_top_at": "near k = (0.21, 0.04, 0)", "conduction_bottom_at": "Γ", "least_direct_gap_eV": 4.81, "least_direct_gap_at": "Γ", "band_gap_with_spin_orbit_eV": 4.76, "least_direct_gap_with_spin_orbit_eV": 4.81}, "structure": {"cell": {"a": 5.074, "c": 9.168}, "sites": [["In", "2b", 0, 0, 0], ["Ge", "2c", "1/3", "2/3", 0.25], ["Ta", "2d", "2/3", "1/3", 0.25], ["O", "12i", 0.0131, 0.3636, 0.1361]], "relaxed_in": "r²SCAN", "starting_structure": "a calculated one from the Alexandria database"}, "ground_state": {"method": "r²SCAN", "program": "dft", "energy_above_hull_meV_per_atom": 75, "band_gap_eV": 3.68, "band_gap_with_spin_orbit_eV": 3.69, "magnetic_order": "none"}, "notes_on_the_results": {"on_the_method": {"known_error": "In our tests on 35 oxides of early transition metals to which it gave over 4 eV, HSE06's gap was always wider than the measured one, mostly an edge of absorption, by 1.0 eV on average."}}, "run_times": {"this_property": ["HSE06 single point with band energies, 2 runs (18 atoms, 32 k-points): 15 s (bands at 1 k-point) and 21 s (bands at 3 k-points) on 16 vCPUs (AMD EPYC).", "HSE06+SOC single point with band energies (18 atoms, 32 k-points, bands at 1 k-point): 98 s on 16 vCPUs (AMD EPYC).", "Together these used 36 vCPU-minutes."]}}